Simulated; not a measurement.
{"series": "Ions by the loss of O from CrO2Brₙ, in the gas", "what_changes": "the number of Br ligands, n", "about": "These values are gathered from the members' own records, and the series may have further members that aren't given here. A pair of members is compared in the methods that have both. The methods disagree on it if two put it in opposite orders, each by more than any stated margin, and it's otherwise too close to tell if one is within that margin. Signs are counted likewise. A percentage is null where the mean size is within the margin. Agreement between methods doesn't show that they're right.", "quantities": [{"quantity": "the threshold at 0 K of dissociative attachment, with the electron on what is lost, in eV", "methods_and_checks": ["A threshold is the least energy that an electron has to bring for the parts at rest, with no barrier or resonance calculated, and a negative one means that the step gives out energy. Single points in PySCF, in a triple-zeta basis with diffuse functions (quadruple zeta for CCSD(T)), on ωB97X-D3(BJ) structures, with a shared spin–orbit shift and, unless the value is vertical, zero-point energy. A member may never have been made. Each ion has the lowest form that any start reached. Other isomers weren't searched for, and may lie lower. Thresholds of attachment aren't checked against measurements."], "members": [{"member": "e⁻ + CrO2 → CrO + O⁻", "note": "ωB97M-V is 0.61 eV from CCSD(T) for this value, so the main value is unsure. CCSD(T) is unsure, since its triples move it by 1.04 eV for this value. Its own record has more doubts.", "ωB97M-V": 3.58, "PBE0-D3(BJ)": 3.57, "r²SCAN-D4": 3.95, "B2GP-PLYP-D3(BJ)": 4.67, "CCSD(T)": 4.19}, {"member": "e⁻ + CrO2Br → CrOBr + O⁻", "note": "ωB97M-V is 0.69 eV from CCSD(T) for this value, so the main value is unsure. CCSD(T) is unsure, since its triples move it by 1.11 eV for this value. Its own record has more doubts.", "ωB97M-V": 2.7, "PBE0-D3(BJ)": 2.85, "r²SCAN-D4": 3.65, "B2GP-PLYP-D3(BJ)": 4.37, "CCSD(T)": 3.39}, {"member": "e⁻ + CrO2Br2 → CrOBr2 + O⁻", "note": "ωB97M-V is 1.20 eV from CCSD(T) for this value, so the main value is unsure. CCSD(T) is unsure, since its triples move it by 1.69 eV for this value. Its own record has more doubts.", "ωB97M-V": 1.95, "PBE0-D3(BJ)": 2.23, "r²SCAN-D4": 3.24, "B2GP-PLYP-D3(BJ)": 4.68, "CCSD(T)": 3.14}], "agreement": {"margin": 0.05, "all methods": {"on_each_member's_sign": {"agree": 3, "disagree": 0}, "on_each_pair's_order": {"agree": 1, "disagree": 1, "too_close_to_tell": 1}}, "PBE0-D3(BJ) against ωB97M-V": {"on_each_member's_sign": {"agree": 3, "disagree": 0}, "on_each_pair's_order": {"agree": 3, "disagree": 0}, "mean_difference": 0.14, "mean_absolute_difference_as_percent_of_the_mean_size": 5.3, "mean_absolute_difference_in_changes_between_members_as_percent_of_their_mean_size": 17.8}, "r²SCAN-D4 against ωB97M-V": {"on_each_member's_sign": {"agree": 3, "disagree": 0}, "on_each_pair's_order": {"agree": 3, "disagree": 0}, "mean_difference": 0.87, "mean_absolute_difference_as_percent_of_the_mean_size": 31.7, "mean_absolute_difference_in_changes_between_members_as_percent_of_their_mean_size": 56.4}, "B2GP-PLYP-D3(BJ) against ωB97M-V": {"on_each_member's_sign": {"agree": 3, "disagree": 0}, "on_each_pair's_order": {"agree": 1, "disagree": 1, "too_close_to_tell": 1}, "mean_difference": 1.83, "mean_absolute_difference_as_percent_of_the_mean_size": 66.7, "mean_absolute_difference_in_changes_between_members_as_percent_of_their_mean_size": 100.6}, "CCSD(T) against ωB97M-V": {"on_each_member's_sign": {"agree": 3, "disagree": 0}, "on_each_pair's_order": {"agree": 3, "disagree": 0}, "mean_difference": 0.83, "mean_absolute_difference_as_percent_of_the_mean_size": 30.3, "mean_absolute_difference_in_changes_between_members_as_percent_of_their_mean_size": 35.6}}}, {"quantity": "the threshold at 0 K of dissociative ionisation, in eV", "methods_and_checks": ["A threshold is the least energy that an electron has to bring for the parts at rest, with no barrier or resonance calculated, and a negative one means that the step gives out energy. Single points in PySCF, in a triple-zeta basis with diffuse functions (quadruple zeta for CCSD(T)), on ωB97X-D3(BJ) structures, with a shared spin–orbit shift and, unless the value is vertical, zero-point energy. A member may never have been made. Each ion has the lowest form that any start reached. Other isomers weren't searched for, and may lie lower. The check that follows covers only the members that are marked as within it. On 16 measured thresholds of dissociative ionisation (of halomethanes, three hydrides and three carbonyls), ωB97M-V is off by a mean of 0.25 eV (2.1%), which passes the limit of 3% that was set beforehand, as do its trends."], "members": [{"member": "e⁻ + CrO2 → CrO⁺ + O + 2 e⁻", "note": "ωB97M-V is 0.63 eV from CCSD(T) for this value, so the main value is unsure. CCSD(T) is unsure, since its triples move it by 1.30 eV for this value. Its own record has more doubts.", "ωB97M-V": 13.07, "PBE0-D3(BJ)": 13.17, "r²SCAN-D4": 13.86, "B2GP-PLYP-D3(BJ)": 14.27, "CCSD(T)": 13.7}, {"member": "e⁻ + CrO2Br → CrOBr⁺ + O + 2 e⁻", "note": "The methods disagree on the spin of CrOBr⁺: the singlet is lower in B2GP-PLYP-D3(BJ), by up to 0.43 eV. The relaxed CrOBr⁺ is taken as the triplet in every method. ωB97M-V is 0.46 eV from CCSD(T) for this value, so the main value is unsure. Its own record has more doubts.", "ωB97M-V": 13.36, "PBE0-D3(BJ)": 13.36, "r²SCAN-D4": 14.14, "B2GP-PLYP-D3(BJ)": 14.66, "CCSD(T)": 13.82}, {"member": "e⁻ + CrO2Br2 → CrOBr2⁺ + O + 2 e⁻", "note": "ωB97M-V is 0.88 eV from CCSD(T) for this value, so the main value is unsure. CCSD(T) is unsure, since its triples move it by 1.44 eV for this value. Its own record has more doubts.", "ωB97M-V": 13.77, "PBE0-D3(BJ)": 13.73, "r²SCAN-D4": 14.36, "B2GP-PLYP-D3(BJ)": 16.64, "CCSD(T)": 14.65}], "agreement": {"margin": 0.05, "all methods": {"on_each_member's_sign": {"agree": 3, "disagree": 0}, "on_each_pair's_order": {"agree": 3, "disagree": 0}}, "PBE0-D3(BJ) against ωB97M-V": {"on_each_member's_sign": {"agree": 3, "disagree": 0}, "on_each_pair's_order": {"agree": 3, "disagree": 0}, "mean_difference": 0.02, "mean_absolute_difference_as_percent_of_the_mean_size": 0.3, "mean_absolute_difference_in_changes_between_members_as_percent_of_their_mean_size": 20.0}, "r²SCAN-D4 against ωB97M-V": {"on_each_member's_sign": {"agree": 3, "disagree": 0}, "on_each_pair's_order": {"agree": 3, "disagree": 0}, "mean_difference": 0.72, "mean_absolute_difference_as_percent_of_the_mean_size": 5.4, "mean_absolute_difference_in_changes_between_members_as_percent_of_their_mean_size": 28.6}, "B2GP-PLYP-D3(BJ) against ωB97M-V": {"on_each_member's_sign": {"agree": 3, "disagree": 0}, "on_each_pair's_order": {"agree": 3, "disagree": 0}, "mean_difference": 1.79, "mean_absolute_difference_as_percent_of_the_mean_size": 13.4, "mean_absolute_difference_in_changes_between_members_as_percent_of_their_mean_size": 238.6}, "CCSD(T) against ωB97M-V": {"on_each_member's_sign": {"agree": 3, "disagree": 0}, "on_each_pair's_order": {"agree": 3, "disagree": 0}, "mean_difference": 0.657, "mean_absolute_difference_as_percent_of_the_mean_size": 4.9, "mean_absolute_difference_in_changes_between_members_as_percent_of_their_mean_size": 60.0}}}, {"quantity": "the threshold at 0 K of dissociative attachment, with the electron on what remains, in eV", "methods_and_checks": ["A threshold is the least energy that an electron has to bring for the parts at rest, with no barrier or resonance calculated, and a negative one means that the step gives out energy. Single points in PySCF, in a triple-zeta basis with diffuse functions (quadruple zeta for CCSD(T)), on ωB97X-D3(BJ) structures, with a shared spin–orbit shift and, unless the value is vertical, zero-point energy. A member may never have been made. Each ion has the lowest form that any start reached. Other isomers weren't searched for, and may lie lower. Thresholds of attachment aren't checked against measurements."], "members": [{"member": "e⁻ + CrO2 → CrO⁻ + O", "note": "The methods disagree on the spin of CrO⁻: the quartet is lower in ωB97M-V, by up to 0.02 eV. The relaxed CrO⁻ is taken as the sextet in every method. ωB97M-V is 0.55 eV from CCSD(T) for this value, so the main value is unsure. Its own record has more doubts.", "ωB97M-V": 3.88, "PBE0-D3(BJ)": 3.78, "r²SCAN-D4": 4.19, "B2GP-PLYP-D3(BJ)": 4.57, "CCSD(T)": 4.43}, {"member": "e⁻ + CrO2Br → CrOBr⁻ + O", "note": "ωB97M-V is 0.76 eV from CCSD(T) for this value, so the main value is unsure. CCSD(T) is unsure, since its triples move it by 1.48 eV for this value. Its own record has more doubts.", "ωB97M-V": 2.13, "PBE0-D3(BJ)": 2.21, "r²SCAN-D4": 3.21, "B2GP-PLYP-D3(BJ)": 3.46, "CCSD(T)": 2.89}, {"member": "e⁻ + CrO2Br2 → CrOBr2⁻ + O", "note": "ωB97M-V is 1.42 eV from CCSD(T) for this value, so the main value is unsure. CCSD(T) is unsure, since its triples move it by 2.37 eV for this value. Its own record has more doubts.", "ωB97M-V": 0.23, "PBE0-D3(BJ)": 0.59, "r²SCAN-D4": 2.04, "B2GP-PLYP-D3(BJ)": 3.18, "CCSD(T)": 1.65}], "agreement": {"margin": 0.05, "all methods": {"on_each_member's_sign": {"agree": 3, "disagree": 0}, "on_each_pair's_order": {"agree": 3, "disagree": 0}}, "PBE0-D3(BJ) against ωB97M-V": {"on_each_member's_sign": {"agree": 3, "disagree": 0}, "on_each_pair's_order": {"agree": 3, "disagree": 0}, "mean_difference": 0.113, "mean_absolute_difference_as_percent_of_the_mean_size": 8.7, "mean_absolute_difference_in_changes_between_members_as_percent_of_their_mean_size": 12.6}, "r²SCAN-D4 against ωB97M-V": {"on_each_member's_sign": {"agree": 3, "disagree": 0}, "on_each_pair's_order": {"agree": 3, "disagree": 0}, "mean_difference": 1.07, "mean_absolute_difference_as_percent_of_the_mean_size": 51.3, "mean_absolute_difference_in_changes_between_members_as_percent_of_their_mean_size": 41.1}, "B2GP-PLYP-D3(BJ) against ωB97M-V": {"on_each_member's_sign": {"agree": 3, "disagree": 0}, "on_each_pair's_order": {"agree": 3, "disagree": 0}, "mean_difference": 1.66, "mean_absolute_difference_as_percent_of_the_mean_size": 79.6, "mean_absolute_difference_in_changes_between_members_as_percent_of_their_mean_size": 61.9}, "CCSD(T) against ωB97M-V": {"on_each_member's_sign": {"agree": 3, "disagree": 0}, "on_each_pair's_order": {"agree": 3, "disagree": 0}, "mean_difference": 0.91, "mean_absolute_difference_as_percent_of_the_mean_size": 43.8, "mean_absolute_difference_in_changes_between_members_as_percent_of_their_mean_size": 23.8}}}]}